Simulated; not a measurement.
{"material": "amorphous SiO₂/largely crystalline HfO₂ with an oxide layer of Sc, at 3.6×10¹⁴ cations/cm²", "family": "thinner and thicker dipole layers between amorphous silica and largely crystalline hafnia", "design": {"dopant": "Sc", "codopant": null, "share": 50, "cations": 4}, "added_cations_1e14_per_cm2": {"Sc": 3.63}, "method": "Learned potentials made this structure. NEP89 quenched the two films, and PET-MAD relaxed them, and then, with every mass set to 25 u, melted the middle of the stack at 5000 K, held it at 3200 K for 4.5 ps, cooled it to 1400 K in 9 ps and then to 100 K, and relaxed it. r²SCAN at 500 eV (PAW, Γ point, dipole correction) then relaxed it for up to 12 steps, towards 0.12 eV/Å. Atoms tagged 0 stayed where the potentials put them, and those tagged 2 moved as one body. The undoped stacks' and crystalline oxides' values were calculated beforehand in the DFT code, with the same PAW files. A threshold shift is the vacuum step of a blank, which is the same stack with a layer of HfO₂, less this stack's. The blank's layer has as many cations as this one. What HSE06 adds to the blank is taken from a blank with eight. No cell was tested for whether bonds still join the silica to the hafnia.", "check_against_measurements": "At this dose the method failed its check. With La, Al and Y, mean shifts from the blank were 0.165 V off, where predicting no shift gives 0.166, though the three came out in the measured order. From the stack with no layer, which wasn't the check's zero, they were 0.05 V off. The measured values were interpolated or scaled from other doses, and the other elements and quantities are unchecked at this one. Measured with Sc alone, in other stacks: −0.05 V for a whole film of its oxide, with fixed charge taken out (Adachi et al., ECS Transactions 11(4), 157, 2007).", "limits": "There is no silicon channel, gate metal or fixed charge, and the layer was put at the interface by hand. The potentials have no explicit long-range electrostatics. PET-MAD's energies favour large dipoles more than r²SCAN's do, so it probably exaggerates differences between layers. The slab's free faces can set its gap. The melt's height is fixed by an assumed volume for each oxide, which the added thickness mostly repeats.", "note": "This is one small glass. Its step scatters from glass to glass by 0.6 to 1.2 V, depending on the layer, so only the mean of many is a prediction. A state's shares are as the DFT code divides it among the atoms, and another division would give other shares.", "zero_of_the_shifts": "The blank only adds HfO₂ to HfO₂, which should shift nothing, yet its vacuum step lies 0.21 ± 0.05 V from that of the stack with no layer, for an unknown cause. So the zero of these shifts is unsure by about that much, and those from the blank were mostly more negative than the measured ones. This layer's mean shift is negative from the blank and positive from the stack with no layer, so the calculation doesn't show which way it moves a threshold.", "threshold_shift_of_all_cells_V": {"mean": -0.007, "standard_error": 0.067, "cells": 128, "mean_from_the_stack_with_no_layer": 0.206}, "r2SCAN": {"vacuum_step_hafnia_less_silica_eV": -0.78, "slab_gap_eV": 3.808, "highest_filled_state_shares": {"O": 0.93, "Si": 0.01, "Hf": 0.03, "Sc": 0.03}, "lowest_empty_state_shares": {"O": 0.34, "Si": 0.01, "Hf": 0.25, "Sc": 0.41}, "threshold_shift_V": -0.921, "largest_force_left_eV_per_angstrom": 0.081, "dopants": {"Sc": {"effective_coordination_number": 4.45, "oxygen_bond_angstrom": 2.062, "share_of_its_oxygens_on_Si": 0.4, "share_of_its_oxygens_on_Hf": 0.67}}, "Si_O_Si_bridges": 46, "oxygens_on_one_Si": 4, "O_O_bonds": 0}, "structure_from_the_learned_potentials": {"cell_angstrom": [10.5, 10.5, 27.0], "elements": "O Si Si O O Si Si O O Si O O Si O O O O O Si O O O O O O O O O Si O O Si O O O Si Si O O O Si O O O Si O O Si O O Si Si Si O Si O O O O Si O O Si Si Si O Si Si O O O O O O Hf O Hf Hf O O O O Hf Hf O Hf O O O O O O Hf Hf O O Hf Hf O O Hf O O Hf Hf O O O O Hf Hf O O Hf O O Hf O O O O O Hf O O Hf O Hf O Hf O O O O Hf O O O Hf O O O O Hf O Sc Sc O O Sc O O O Sc", "tags": "0111010000010110100011110101010100000000111101111010001110010101110110011122112221212211122212112211221222211112112111221212121112222212112211211111111111", "positions_angstrom": [[0.079, 10.281, 7.373], [7.46, 3.555, 12.28], [7.037, 5.768, 10.504], [1.193, 3.515, 9.6], [1.404, 2.57, 7.169], [6.56, 3.18, 8.795], [5.028, 10.358, 6.737], [2.867, 2.865, 5.059], [10.083, 4.404, 7.392], [9.795, 4.608, 5.781], [2.537, 8.238, 8.141], [7.4, 2.031, 9.521], [1.362, 2.436, 5.547], [8.95, 8.653, 11.517], [4.764, 0.619, 10.743], [9.0, 10.304, 5.214], [7.992, 6.916, 9.903], [5.268, 10.115, 8.316], [1.043, 3.939, 7.969], [8.203, 4.44, 5.43], [8.689, 9.169, 8.893], [5.7, 6.544, 10.962], [8.754, 3.12, 11.357], [0.646, 8.865, 9.946], [4.459, 1.349, 6.434], [0.32, 9.945, 12.511], [0.972, 0.906, 5.157], [4.211, 8.505, 10.08], [0.024, 10.211, 5.735], [1.671, 4.798, 11.864], [4.045, 9.175, 6.204], [4.778, 2.264, 10.82], [6.815, 3.069, 7.213], [0.403, 8.743, 5.214], [2.076, 5.134, 7.574], [9.358, 0.05, 8.425], [3.682, 5.298, 7.796], [0.218, 3.483, 5.02], [10.279, 6.094, 5.331], [7.656, 1.917, 5.094], [4.264, 6.92, 10.408], [0.644, 7.301, 12.085], [7.435, 5.132, 11.926], [3.306, 2.841, 11.234], [0.621, 7.326, 5.954], [3.955, 5.716, 9.339], [0.946, 2.416, 12.329], [5.199, 9.79, 9.899], [6.609, 9.226, 10.443], [2.228, 7.192, 5.744], [0.123, 8.75, 11.52], [4.264, 2.882, 5.905], [7.805, 0.562, 5.959], [8.265, 0.832, 7.504], [8.573, 1.708, 10.58], [5.061, 2.844, 9.333], [6.911, 4.671, 9.326], [6.435, 10.212, 5.955], [4.238, 3.925, 7.162], [1.632, 6.315, 11.302], [4.31, 6.599, 7.042], [1.285, 6.432, 9.728], [3.308, 7.849, 6.752], [1.685, 3.252, 11.186], [1.128, 7.783, 8.816], [9.748, 1.028, 9.664], [7.058, 3.302, 5.642], [8.015, 8.504, 10.188], [3.187, 6.716, 11.607], [5.545, 3.432, 5.025], [0.199, 7.421, 7.539], [7.369, 2.15, 16.278], [9.763, 7.279, 18.378], [7.228, 0.284, 14.461], [4.208, 3.739, 20.454], [0.326, 3.741, 21.928], [5.892, 8.936, 17.844], [3.302, 7.372, 16.344], [5.623, 5.494, 19.971], [3.094, 5.488, 20.166], [2.768, 0.237, 21.976], [5.96, 2.816, 11.868], [6.872, 1.988, 21.554], [0.601, 5.425, 17.898], [8.345, 5.489, 20.166], [6.872, 8.987, 21.554], [1.769, 0.287, 18.167], [4.161, 5.426, 16.546], [7.2, 5.52, 16.323], [8.017, 7.237, 21.978], [5.577, 3.742, 21.926], [5.621, 1.991, 19.969], [3.431, 3.48, 16.223], [1.623, 8.986, 21.556], [1.992, 3.981, 14.796], [9.715, 3.718, 18.365], [1.622, 5.487, 21.556], [4.209, 7.239, 20.455], [10.108, 2.758, 16.112], [2.015, 9.106, 16.273], [1.622, 1.988, 21.554], [0.327, 0.241, 21.927], [7.018, 0.194, 17.885], [9.46, 3.738, 20.454], [9.459, 7.24, 20.454], [0.326, 7.243, 21.93], [0.372, 1.992, 19.97], [6.999, 7.184, 18.252], [9.758, 0.37, 17.987], [8.415, 7.186, 16.826], [5.74, 5.457, 17.85], [3.095, 8.988, 20.166], [4.483, 7.284, 18.264], [8.461, 3.88, 16.692], [8.018, 0.237, 21.977], [7.622, 3.267, 13.838], [8.34, 0.044, 16.21], [4.506, 3.564, 18.218], [2.767, 7.235, 21.979], [3.094, 1.99, 20.165], [3.106, 6.697, 14.526], [8.344, 8.989, 20.166], [3.232, 0.151, 16.779], [2.768, 3.738, 21.98], [9.749, 5.56, 16.417], [9.458, 0.239, 20.453], [4.505, 0.228, 18.367], [5.968, 1.975, 17.911], [9.674, 8.833, 16.312], [4.208, 0.239, 20.453], [5.576, 0.243, 21.927], [0.374, 5.493, 19.972], [8.345, 1.99, 20.164], [5.576, 7.242, 21.929], [0.571, 9.033, 17.735], [0.373, 8.992, 19.97], [4.527, 9.054, 16.319], [1.791, 3.811, 17.676], [6.873, 5.487, 21.556], [5.623, 8.992, 19.971], [2.055, 1.689, 16.026], [7.026, 3.765, 18.168], [8.018, 3.737, 21.978], [0.618, 2.029, 17.75], [8.07, 0.731, 11.715], [0.686, 2.217, 14.438], [6.208, 2.07, 14.578], [9.815, 0.677, 14.759], [7.231, 8.75, 16.261], [8.906, 10.353, 13.188], [4.576, 3.632, 14.486], [4.709, 1.717, 16.246], [1.709, 7.042, 17.601], [3.234, 4.985, 13.663]]}, "structure_after_r2SCAN": {"cell_angstrom": [10.5, 10.5, 27.0], "elements": "O Si Si O O Si Si O O Si O O Si O O O O O Si O O O O O O O O O Si O O Si O O O Si Si O O O Si O O O Si O O Si O O Si Si Si O Si O O O O Si O O Si Si Si O Si Si O O O O O O Hf O Hf Hf O O O O Hf Hf O Hf O O O O O O Hf Hf O O Hf Hf O O Hf O O Hf Hf O O O O Hf Hf O O Hf O O Hf O O O O O Hf O O Hf O Hf O Hf O O O O Hf O O O Hf O O O O Hf O Sc Sc O O Sc O O O Sc", "tags": "0111010000010110100011110101010100000000111101111010001110010101110110011122112221212211122212112211221222211112112111221212121112222212112211211111111111", "positions_angstrom": [[0.079, 10.281, 7.373], [7.387, 3.392, 12.345], [6.986, 5.692, 10.564], [1.16, 3.486, 9.534], [1.404, 2.57, 7.169], [6.561, 3.158, 8.791], [5.028, 10.358, 6.737], [2.867, 2.865, 5.059], [10.083, 4.404, 7.392], [9.795, 4.608, 5.781], [2.537, 8.238, 8.141], [7.557, 2.162, 9.509], [1.362, 2.436, 5.547], [8.992, 8.532, 11.417], [4.73, 0.515, 10.763], [9.0, 10.304, 5.214], [7.96, 6.809, 9.914], [5.268, 10.115, 8.316], [1.043, 3.939, 7.969], [8.203, 4.44, 5.43], [8.706, 9.128, 8.844], [5.683, 6.501, 11.04], [8.772, 2.984, 11.557], [0.688, 8.857, 9.939], [4.459, 1.349, 6.434], [0.253, 9.969, 12.47], [0.972, 0.906, 5.157], [4.227, 8.435, 10.045], [0.024, 10.211, 5.735], [1.603, 4.685, 11.785], [4.045, 9.175, 6.204], [4.75, 2.16, 10.776], [6.815, 3.069, 7.213], [0.403, 8.743, 5.214], [2.076, 5.134, 7.574], [9.358, 0.05, 8.425], [3.682, 5.298, 7.796], [0.218, 3.483, 5.02], [10.279, 6.094, 5.331], [7.656, 1.917, 5.094], [4.265, 6.861, 10.42], [0.658, 7.294, 12.097], [7.368, 4.974, 11.967], [3.307, 2.835, 11.18], [0.621, 7.326, 5.954], [3.984, 5.662, 9.339], [0.876, 2.166, 12.001], [5.203, 9.717, 9.879], [6.623, 9.128, 10.382], [2.228, 7.192, 5.744], [0.17, 8.739, 11.504], [4.264, 2.882, 5.905], [7.805, 0.562, 5.959], [8.265, 0.832, 7.504], [8.62, 1.672, 10.609], [5.09, 2.661, 9.278], [6.768, 4.659, 9.35], [6.435, 10.212, 5.955], [4.238, 3.925, 7.162], [1.619, 6.257, 11.34], [4.31, 6.599, 7.042], [1.261, 6.401, 9.749], [3.308, 7.849, 6.752], [1.649, 3.161, 11.065], [1.141, 7.749, 8.825], [9.779, 0.985, 9.677], [7.058, 3.302, 5.642], [8.027, 8.41, 10.102], [3.161, 6.675, 11.562], [5.545, 3.432, 5.025], [0.199, 7.421, 7.539], [7.076, 1.365, 15.914], [9.352, 6.542, 17.909], [6.853, -0.348, 14.038], [3.81, 3.013, 19.977], [-0.072, 3.016, 21.451], [5.475, 8.223, 17.39], [2.873, 6.687, 15.938], [5.225, 4.768, 19.494], [2.695, 4.763, 19.689], [2.369, -0.488, 21.499], [5.938, 2.671, 11.818], [6.473, 1.262, 21.077], [0.173, 4.675, 17.421], [7.947, 4.764, 19.689], [6.474, 8.262, 21.077], [1.347, -0.409, 17.686], [3.772, 4.718, 15.988], [6.774, 4.898, 15.81], [7.619, 6.512, 21.501], [5.178, 3.016, 21.449], [5.222, 1.266, 19.492], [3.086, 2.715, 15.881], [1.224, 8.261, 21.078], [1.743, 3.306, 14.437], [9.309, 2.99, 17.856], [1.224, 4.762, 21.079], [3.811, 6.513, 19.978], [9.846, 2.222, 15.58], [1.605, 8.389, 15.845], [1.224, 1.262, 21.077], [-0.072, -0.484, 21.45], [6.611, -0.537, 17.535], [9.061, 3.013, 19.977], [9.06, 6.515, 19.977], [-0.073, 6.518, 21.453], [-0.027, 1.267, 19.493], [6.593, 6.476, 17.793], [9.33, -0.335, 17.572], [8.006, 6.495, 16.363], [5.365, 4.769, 17.35], [2.696, 8.262, 19.689], [4.074, 6.551, 17.787], [8.066, 3.227, 16.043], [7.619, -0.488, 21.5], [7.423, 2.953, 13.887], [7.947, -0.668, 15.902], [4.128, 2.861, 17.757], [2.369, 6.51, 21.502], [2.696, 1.265, 19.688], [2.626, 6.143, 14.102], [7.946, 8.264, 19.689], [2.837, -0.576, 16.333], [2.37, 3.012, 21.502], [9.348, 4.898, 15.921], [9.06, -0.486, 19.976], [4.093, -0.515, 17.907], [5.636, 1.273, 17.48], [9.284, 8.12, 15.878], [3.809, -0.486, 19.976], [5.177, -0.483, 21.45], [-0.025, 4.768, 19.494], [7.946, 1.264, 19.687], [5.177, 6.516, 21.452], [0.176, 8.294, 17.291], [-0.026, 8.266, 19.493], [4.122, 8.336, 15.857], [1.418, 3.076, 17.268], [6.474, 4.762, 21.078], [5.224, 8.266, 19.494], [1.729, 0.992, 15.567], [6.629, 3.108, 17.583], [7.62, 3.012, 21.501], [0.191, 1.343, 17.267], [7.971, 0.617, 11.582], [0.461, 1.555, 14.001], [5.874, 1.445, 14.243], [9.424, 0.048, 14.604], [6.82, 8.076, 15.823], [8.556, 9.944, 12.979], [4.362, 2.881, 14.18], [4.396, 0.963, 15.824], [1.287, 6.312, 17.172], [3.067, 4.377, 13.513]]}, "run_times": ["melt and quench of 2 cells with the learned potential PET-MAD, 64 runs (154 atoms): 1,883 to 4,346 s each on 4 vCPUs (AMD EPYC, Intel Xeon).", "r²SCAN relaxation, 128 runs (154 atoms): 101 to 874 s each on 16 vCPUs (AMD EPYC, Intel Xeon).", "HSE06 single point, 4 runs (154 atoms): 328 to 434 s each on 16 vCPUs (AMD EPYC)."]}